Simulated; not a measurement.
{"formula": "Hf2W4Al3C3", "space_group": "C2/c", "property": "electric field gradients and quadrupole couplings", "method": {"name": "r²SCAN", "program": "dft", "known_error": "In our tests on 74 crystals, 83 quadrupole couplings of various elements lay typically 10% from the measured ones, and within 25% four times in five, though small ones can be far off."}, "notes": ["The gradients are for atoms at rest. Vzz is the tensor's principal value of largest size. A coupling is the size of eQVzz/h, for the isotope's tabulated quadrupole moment Q (Stone, IAEA, INDC(NDS)-0833, 2021). A site's number counts its element's sites in the structure's order.", "Spin–orbit coupling is left out, which can move the gradients at and beside Hf and W. In our tests it moved some heavy elements' by next to nothing, and Bi's in Bi₂Se₃ by over half.", "We haven't compared a gradient at W1 and W2 with measurement, so the known error doesn't cover it."], "caution": "Some of these results are doubtful; see the notes after them.", "values": {"sites": {"Hf": {"Vzz_1e21_V_per_m2": 5.88, "asymmetry": 0.71, "isotope": "177Hf", "quadrupole_coupling_size_MHz": 479, "highest_NQR_line_MHz": 97.3}, "W1": {"Vzz_1e21_V_per_m2": -5.63, "asymmetry": 0.62}, "W2": {"Vzz_1e21_V_per_m2": -5.73, "asymmetry": 0.81}, "Al1": {"Vzz_1e21_V_per_m2": -3.16, "asymmetry": 0.71, "Vzz_axis": "at 90° to its shortest bond (to Al)", "isotope": "27Al", "quadrupole_coupling_size_MHz": 11.2, "highest_NQR_line_MHz": 3.11}, "Al2": {"Vzz_1e21_V_per_m2": -3.17, "asymmetry": 0.7, "Vzz_axis": "at 90° to its shortest bond (to Al)", "isotope": "27Al", "quadrupole_coupling_size_MHz": 11.2, "highest_NQR_line_MHz": 3.13}, "C1": {"Vzz_1e21_V_per_m2": 0.82, "asymmetry": 0.4}, "C2": {"Vzz_1e21_V_per_m2": -1.05, "asymmetry": 0.56}}}, "structure": {"cell": {"a": 9.248, "b": 5.352, "c": 13.893, "beta": 103.23}, "sites": [["Hf", "8f", 0.044, 0.0828, 0.8862], ["W", "8f", 0.1092, 0.4106, 0.0803], ["W", "8f", 0.2264, 0.4182, 0.4197], ["Al", "4e", 0, 0.4357, 0.25], ["Al", "8f", 0.2387, 0.1527, 0.2501], ["C", "4c", 0.25, 0.25, 0], ["C", "8f", 0.0813, 0.2432, 0.4999]], "relaxed_in": "r²SCAN", "starting_structure": "a calculated one from the Open Quantum Materials Database"}, "ground_state": {"method": "r²SCAN", "program": "dft", "energy_above_hull_meV_per_atom": 85, "magnetic_order": "none"}, "notes_on_the_results": {"notes": ["By Löwdin's projections, Al1's p orbital along the axis of Vzz holds 0.98 electrons, and the two across it 0.73 each on average; Al2's p orbital along the axis of Vzz holds 0.98 electrons, and the two across it 0.73 each on average. These counts move charge from anions to cations, so they compare only between sites with like neighbours, and to about 0.03 electron. In our tests such counts followed large changes of a gradient, but not always those of about 10%.", "At Hf, W1, W2, C1 and C2, a coarser mesh of k-points may change the gradient by up to a quarter, or by 0.04 × 10²¹ V/m² where it is small.", "Where the asymmetry is near 1, Vzz's sign and axis say little."]}, "run_times": {"this_property": ["r²SCAN single point with electric field gradients, 2 runs (24 atoms): 39 s (300 k-points) and 64 s (576 k-points) on 16 vCPUs (Intel Xeon).", "r²SCAN single point (24 atoms, 300 k-points): 48 s on 16 vCPUs (Intel Xeon).", "Together these used 40 vCPU-minutes."]}}